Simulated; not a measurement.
{"formula": "MgPd6Au8", "space_group": "R-3", "property": "relaxed structure and formation energy", "method": {"name": "r²SCAN", "program": "dft", "known_error": "On alloys and other crystals with few anions or none in our tests, it missed measured formation enthalpies by 0.05 eV per atom and volumes by 1.5% on average. Its competing phases and elements may have used any of our builds. Put on one zero, their energies agreed within 0.13 meV per atom in nine of ten, but about one magnetic run in fifty ended in another state."}, "notes": ["A learned potential took the relaxation's first steps, and DFT finished it. No distortion of lower symmetry was looked for, except any that an order of spins or orbitals brings, so the crystal may be unstable against one.", "The values with spin–orbit coupling rest on a further run, with no atom moved. All the others leave it out.", "The hull is built from a list of measured and predicted phases of these elements, in the same method. Most of those were relaxed by a learned potential and then loosely by DFT, which in a few left the potential's cell as it was.", "In our tests the cohesive energies of 22 transition metals missed by 0.4 eV per atom on average, and a compound carries its elements' errors in proportion.", "The states at the Fermi level are averaged over about 0.1 eV.", "A label such as Au1 counts that element's sites, in the structure's order.", "The formation energy is relative to hcp Mg, fcc Pd (ferromagnetic in r²SCAN, unlike the real metal; the moments lower that metal by about 10 meV per Pd atom) and fcc Au.", "Our list of phases has no other structure of this formula, so none was compared."], "values": {"formation_energy_eV_per_atom": -0.136, "energy_above_hull_meV_per_atom": 92, "cohesive_energy_eV_per_atom": 3.72, "band_gap_eV": 0.0, "states_at_fermi_level_per_eV_per_atom": 0.28, "unenhanced_sommerfeld_coefficient_mJ_per_K2_per_mol_of_atoms": 0.67, "density_g_per_cm3": 14.82, "volume_Å3_per_atom": 16.72, "magnetic_order": "none", "formation_energy_with_spin_orbit_eV_per_atom": -0.141, "band_gap_with_spin_orbit_eV": 0.0, "states_at_fermi_level_with_spin_orbit_per_eV_per_atom": 0.29, "dimensions_of_bonding": 3, "is_polar": false, "nearest_neighbours_Å": {"Pd–Pd": 2.67, "Mg–Pd": 2.73, "Au–Au": 2.74}, "neighbours": {"Mg": "6 Pd at 2.73 Å and 6 Au at 2.81 Å [icosahedron]", "Pd": "5 Pd (1 at 2.67, 2 at 2.97 and 2 at 3.07 Å), 1 Mg at 2.73 Å and 6 Au at 2.75 to 3.11 Å", "Au1": "7 Au (3 at 2.74, 1 at 2.86 and 3 at 3.29 Å) and 6 Pd (3 at 2.75 and 3 at 2.92 Å)", "Au2": "7 Au (6 at 2.74 to 2.92 and 1 at 3.29 Å), 4 Pd at 2.75 to 3.11 Å and 1 Mg at 2.81 Å"}, "lowest_mixture_of_other_formulas": [{"formula": "Pd4Au7", "space_group": "P-1", "share_of_atoms": 0.647, "formation_energy_eV_per_atom": -0.107, "structure_is_by_analogy": true}, {"formula": "MgPd3Au2", "space_group": "Cmmm", "share_of_atoms": 0.259, "formation_energy_eV_per_atom": -0.414, "structure_is_by_analogy": true}, {"formula": "Mg2Pd3Au3", "space_group": "Pmmm", "share_of_atoms": 0.094, "formation_energy_eV_per_atom": -0.554, "structure_is_from": "OQMD"}], "energy_above_that_mixture_meV_per_atom": 92}, "structure": {"cell": {"a": 7.128, "c": 17.1}, "sites": [["Mg", "3a", 0, 0, 0], ["Pd", "18f", 0.0196, 0.2582, 0.7063], ["Au", "6c", 0, 0, 0.4164], ["Au", "18f", 0.0488, 0.7949, 0.1326]], "relaxed_in": "r²SCAN", "before_relaxation": {"source": "a calculated one from the Alexandria database", "space_group": "R-3", "cell": {"a": 7.193, "c": 17.289}, "sites": [["Mg", "3a", 0, 0, 0], ["Pd", "18f", 0.0204, 0.2573, 0.7062], ["Au", "6c", 0, 0, 0.4167], ["Au", "18f", 0.0487, 0.7949, 0.1328]]}}, "notes_on_the_results": {"notes": ["No lower state came from starting with parallel spins."]}, "run_times": {"relaxation_and_ground_state": ["The learned potential PET-MAD, first guess at the structure, which DFT may not use (15 atoms): 11 s on 4 vCPUs (Intel Xeon).", "r²SCAN single point, 2 runs (15 atoms): 27 s (50 k-points, spin-polarised) and 38 s (5×5×5 k-mesh, light settings) on 4 vCPUs (Intel Xeon).", "r²SCAN single point, 3 runs (15 atoms): from 12 s (5×5×5 k-mesh, spin-polarised, light settings) to 19 s (7×7×7 k-mesh) on 16 vCPUs, summing to 45 s.", "r²SCAN relaxation (15 atoms, 162 k-points, 6 steps): 23 s on 16 vCPUs (Intel Xeon).", "r²SCAN single point with band energies (15 atoms, 6×6×6 k-mesh, bands at 172 k-points): 55 s on 16 vCPUs (Intel Xeon).", "r²SCAN single point with density of states (15 atoms, 4×4×4 k-mesh, 8×8×8 k-mesh for the density of states): 21 s on 16 vCPUs (Intel Xeon).", "r²SCAN+SOC single point with density of states (15 atoms, 4×4×4 k-mesh, 8×8×8 k-mesh for the density of states): 81 s on 16 vCPUs (Intel Xeon).", "Together these used 65 vCPU-minutes."]}}